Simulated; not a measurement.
{"series": "Core levels after adsorption of TaF5 on bare silicides and aluminides", "what_changes": "the compound", "about": "These values are gathered from the members' own records, and the series may have further members that aren't given here. A pair of members is compared in the methods that have both. The methods disagree on it if two put it in opposite orders, each by more than any stated margin, and it's otherwise too close to tell if one is within that margin. Signs are counted likewise. A percentage is null where the mean size is within the margin. Agreement between methods doesn't show that they're right.", "quantities": [{"quantity": "Ta 4f7/2 binding energy from the Fermi level, in eV", "methods_and_checks": ["Plane-wave PAW DFT in VASP 6.6.1, as the difference of total energies with and without a core hole, corrected on a surface for the hole's periodic images. Each functional takes the same structure, which r²SCAN+rVV10 in our DFT code relaxed, mostly from a learned potential's proposal. Each element's binding energies are tied to one measured line, so the functionals' agreement on their size shows little, and it's their changes between members that test them. The runs have a frozen core, and on our test molecules r²SCAN's 2p shifts of Al, Si, P and S were on average 6 to 7% larger than all-electron PySCF's, by up to 0.6 eV, and some metals' were off by as large a share or more. A small shift whose initial- and final-state parts nearly cancel can be off by a larger one. A member with unlike atoms of an element gives the sort that its note names. Unless the quantity names an element, that atom can be of another element from one member to the next, as the one that binds comes first. Outside metals each face has its own zero, its vacuum level, so a change of binding energy between faces includes that of their potentials, and spectra wouldn't show it as it stands. Members can differ in their site and coverage, and their own records have the known errors."], "members": [{"member": "bare CoSi₂(111), ending in a Si–Co–Si trilayer", "note": "4f7/2 of Ta in TaF5, bonded to 5 F, and to Co and Si of the surface; its own record has a doubt; its sort is unchecked against measurements", "r²SCAN": 25.6, "RPBE": 25.32, "PBEsol": 25.23}, {"member": "bare NiSi(010), in the setting Pnma, whose b is the shortest axis", "note": "4f7/2 of Ta in TaF5, bonded to 5 F, and to Ni of the surface; its own record has a doubt; its sort is unchecked against measurements", "r²SCAN": 26.37, "RPBE": 26.03, "PBEsol": 25.94}, {"member": "bare NiAl(110)", "note": "4f7/2 of Ta in TaF5, bonded to 5 F, and to Ni of the surface; its sort is unchecked against measurements", "r²SCAN": 25.83, "RPBE": 25.54, "PBEsol": 25.45}, {"member": "bare RuAl(110)", "note": "4f7/2 of Ta in TaF5, bonded to 5 F, and to 2 Ru and Al of the surface; its sort is unchecked against measurements", "r²SCAN": 25.43, "RPBE": 25.15, "PBEsol": 25.05}], "agreement": {"margin": 0.1, "all methods": {"on_each_member's_sign": {"agree": 4, "disagree": 0}, "on_each_pair's_order": {"agree": 6, "disagree": 0}}, "RPBE against r²SCAN": {"on_each_member's_sign": {"agree": 4, "disagree": 0}, "on_each_pair's_order": {"agree": 6, "disagree": 0}, "mean_difference": -0.298, "mean_absolute_difference_as_percent_of_the_mean_size": 1.2, "mean_absolute_difference_in_changes_between_members_as_percent_of_their_mean_size": 6.2}, "PBEsol against r²SCAN": {"on_each_member's_sign": {"agree": 4, "disagree": 0}, "on_each_pair's_order": {"agree": 6, "disagree": 0}, "mean_difference": -0.39, "mean_absolute_difference_as_percent_of_the_mean_size": 1.5, "mean_absolute_difference_in_changes_between_members_as_percent_of_their_mean_size": 5.9}}}, {"quantity": "shift from free TaF5's Ta bonded to 5 F, in eV", "methods_and_checks": ["Plane-wave PAW DFT in VASP 6.6.1, as the difference of total energies with and without a core hole, corrected on a surface for the hole's periodic images. Each functional takes the same structure, which r²SCAN+rVV10 in our DFT code relaxed, mostly from a learned potential's proposal. Each element's binding energies are tied to one measured line, so the functionals' agreement on their size shows little, and it's their changes between members that test them. The runs have a frozen core, and on our test molecules r²SCAN's 2p shifts of Al, Si, P and S were on average 6 to 7% larger than all-electron PySCF's, by up to 0.6 eV, and some metals' were off by as large a share or more. A small shift whose initial- and final-state parts nearly cancel can be off by a larger one. A member with unlike atoms of an element gives the sort that its note names. Unless the quantity names an element, that atom can be of another element from one member to the next, as the one that binds comes first. Outside metals each face has its own zero, its vacuum level, so a change of binding energy between faces includes that of their potentials, and spectra wouldn't show it as it stands. Members can differ in their site and coverage, and their own records have the known errors."], "members": [{"member": "bare CoSi₂(111), ending in a Si–Co–Si trilayer", "note": "4f7/2 of Ta in TaF5, bonded to 5 F, and to Co and Si of the surface; counted from free TaF5's Ta bonded to 5 F; its own record has a doubt; its sort is unchecked against measurements", "r²SCAN": -5.09, "RPBE": -4.95, "PBEsol": -4.9}, {"member": "bare NiSi(010), in the setting Pnma, whose b is the shortest axis", "note": "4f7/2 of Ta in TaF5, bonded to 5 F, and to Ni of the surface; counted from free TaF5's Ta bonded to 5 F; its own record has a doubt; its sort is unchecked against measurements", "r²SCAN": -4.89, "RPBE": -4.76, "PBEsol": -4.66}, {"member": "bare NiAl(110)", "note": "4f7/2 of Ta in TaF5, bonded to 5 F, and to Ni of the surface; counted from free TaF5's Ta bonded to 5 F; its sort is unchecked against measurements", "r²SCAN": -5.32, "RPBE": -5.18, "PBEsol": -5.07}, {"member": "bare RuAl(110)", "note": "4f7/2 of Ta in TaF5, bonded to 5 F, and to 2 Ru and Al of the surface; counted from free TaF5's Ta bonded to 5 F; its sort is unchecked against measurements", "r²SCAN": -5.81, "RPBE": -5.6, "PBEsol": -5.49}], "agreement": {"margin": 0.1, "all methods": {"on_each_member's_sign": {"agree": 4, "disagree": 0}, "on_each_pair's_order": {"agree": 6, "disagree": 0}}, "RPBE against r²SCAN": {"on_each_member's_sign": {"agree": 4, "disagree": 0}, "on_each_pair's_order": {"agree": 6, "disagree": 0}, "mean_difference": 0.155, "mean_absolute_difference_as_percent_of_the_mean_size": 2.9, "mean_absolute_difference_in_changes_between_members_as_percent_of_their_mean_size": 8.0}, "PBEsol against r²SCAN": {"on_each_member's_sign": {"agree": 4, "disagree": 0}, "on_each_pair's_order": {"agree": 6, "disagree": 0}, "mean_difference": 0.247, "mean_absolute_difference_as_percent_of_the_mean_size": 4.7, "mean_absolute_difference_in_changes_between_members_as_percent_of_their_mean_size": 13.7}}}, {"quantity": "F 1s binding energy from the Fermi level, in eV", "methods_and_checks": ["Plane-wave PAW DFT in VASP 6.6.1, as the difference of total energies with and without a core hole, corrected on a surface for the hole's periodic images. Each functional takes the same structure, which r²SCAN+rVV10 in our DFT code relaxed, mostly from a learned potential's proposal. Each element's binding energies are tied to one measured line, so the functionals' agreement on their size shows little, and it's their changes between members that test them. The runs have a frozen core, and on our test molecules r²SCAN's 2p shifts of Al, Si, P and S were on average 6 to 7% larger than all-electron PySCF's, by up to 0.6 eV, and some metals' were off by as large a share or more. A small shift whose initial- and final-state parts nearly cancel can be off by a larger one. A member with unlike atoms of an element gives the sort that its note names. Unless the quantity names an element, that atom can be of another element from one member to the next, as the one that binds comes first. Outside metals each face has its own zero, its vacuum level, so a change of binding energy between faces includes that of their potentials, and spectra wouldn't show it as it stands. Members can differ in their site and coverage, and their own records have the known errors."], "members": [{"member": "bare CoSi₂(111), ending in a Si–Co–Si trilayer", "note": "1s of F in TaF5, bonded to Ta, and to Si of the surface; its own record has a doubt; its sort is unchecked against measurements", "r²SCAN": 685.46, "RPBE": 685.39, "PBEsol": 685.49}, {"member": "bare NiSi(010), in the setting Pnma, whose b is the shortest axis", "note": "1s of F in TaF5, bonded to Ta, and to Si of the surface; its own record has a doubt; its sort is unchecked against measurements", "r²SCAN": 686.11, "RPBE": 685.98, "PBEsol": 686.08}, {"member": "bare NiAl(110)", "note": "1s of F in TaF5, bonded to Ta, and to Al of the surface; its sort is unchecked against measurements", "r²SCAN": 685.03, "RPBE": 684.96, "PBEsol": 685.08}, {"member": "bare RuAl(110)", "note": "1s of F in TaF5, bonded to Ta, and to Al of the surface; its sort is unchecked against measurements", "r²SCAN": 684.72, "RPBE": 684.64, "PBEsol": 684.74}], "agreement": {"margin": 0.1, "all methods": {"on_each_member's_sign": {"agree": 4, "disagree": 0}, "on_each_pair's_order": {"agree": 6, "disagree": 0}}, "RPBE against r²SCAN": {"on_each_member's_sign": {"agree": 4, "disagree": 0}, "on_each_pair's_order": {"agree": 6, "disagree": 0}, "mean_difference": -0.0875, "mean_absolute_difference_as_percent_of_the_mean_size": 0.0, "mean_absolute_difference_in_changes_between_members_as_percent_of_their_mean_size": 4.1}, "PBEsol against r²SCAN": {"on_each_member's_sign": {"agree": 4, "disagree": 0}, "on_each_pair's_order": {"agree": 6, "disagree": 0}, "mean_difference": 0.0175, "mean_absolute_difference_as_percent_of_the_mean_size": 0.0, "mean_absolute_difference_in_changes_between_members_as_percent_of_their_mean_size": 5.4}}}, {"quantity": "shift from free TaF5's F bonded to Ta, in eV", "methods_and_checks": ["Plane-wave PAW DFT in VASP 6.6.1, as the difference of total energies with and without a core hole, corrected on a surface for the hole's periodic images. Each functional takes the same structure, which r²SCAN+rVV10 in our DFT code relaxed, mostly from a learned potential's proposal. Each element's binding energies are tied to one measured line, so the functionals' agreement on their size shows little, and it's their changes between members that test them. The runs have a frozen core, and on our test molecules r²SCAN's 2p shifts of Al, Si, P and S were on average 6 to 7% larger than all-electron PySCF's, by up to 0.6 eV, and some metals' were off by as large a share or more. A small shift whose initial- and final-state parts nearly cancel can be off by a larger one. A member with unlike atoms of an element gives the sort that its note names. Unless the quantity names an element, that atom can be of another element from one member to the next, as the one that binds comes first. Outside metals each face has its own zero, its vacuum level, so a change of binding energy between faces includes that of their potentials, and spectra wouldn't show it as it stands. Members can differ in their site and coverage, and their own records have the known errors."], "members": [{"member": "bare CoSi₂(111), ending in a Si–Co–Si trilayer", "note": "1s of F in TaF5, bonded to Ta, and to Si of the surface; counted from free TaF5's F bonded to Ta (the mean of 5 such atoms, at 693.10 eV in r²SCAN, which lie from 692.56 to 693.46); its own record has a doubt; its sort is unchecked against measurements", "r²SCAN": -2.35, "RPBE": -2.43, "PBEsol": -2.39}, {"member": "bare NiSi(010), in the setting Pnma, whose b is the shortest axis", "note": "1s of F in TaF5, bonded to Ta, and to Si of the surface; counted from free TaF5's F bonded to Ta (the mean of 5 such atoms, at 693.10 eV in r²SCAN, which lie from 692.56 to 693.46); its own record has a doubt; its sort is unchecked against measurements", "r²SCAN": -2.27, "RPBE": -2.36, "PBEsol": -2.27}, {"member": "bare NiAl(110)", "note": "1s of F in TaF5, bonded to Ta, and to Al of the surface; counted from free TaF5's F bonded to Ta (the mean of 5 such atoms, at 693.10 eV in r²SCAN, which lie from 692.56 to 693.46); its sort is unchecked against measurements", "r²SCAN": -3.24, "RPBE": -3.3, "PBEsol": -3.19}, {"member": "bare RuAl(110)", "note": "1s of F in TaF5, bonded to Ta, and to Al of the surface; counted from free TaF5's F bonded to Ta (the mean of 5 such atoms, at 693.10 eV in r²SCAN, which lie from 692.56 to 693.46); its sort is unchecked against measurements", "r²SCAN": -3.63, "RPBE": -3.66, "PBEsol": -3.55}], "agreement": {"margin": 0.1, "all methods": {"on_each_member's_sign": {"agree": 4, "disagree": 0}, "on_each_pair's_order": {"agree": 5, "disagree": 0, "too_close_to_tell": 1}}, "RPBE against r²SCAN": {"on_each_member's_sign": {"agree": 4, "disagree": 0}, "on_each_pair's_order": {"agree": 5, "disagree": 0, "too_close_to_tell": 1}, "mean_difference": -0.065, "mean_absolute_difference_as_percent_of_the_mean_size": 2.3, "mean_absolute_difference_in_changes_between_members_as_percent_of_their_mean_size": 4.0}, "PBEsol against r²SCAN": {"on_each_member's_sign": {"agree": 4, "disagree": 0}, "on_each_pair's_order": {"agree": 5, "disagree": 0, "too_close_to_tell": 1}, "mean_difference": 0.0225, "mean_absolute_difference_as_percent_of_the_mean_size": 1.5, "mean_absolute_difference_in_changes_between_members_as_percent_of_their_mean_size": 8.2}}}, {"quantity": "shift from the substrate's own line, of a surface atom that the species has changed, in eV", "methods_and_checks": ["Plane-wave PAW DFT in VASP 6.6.1, as the difference of total energies with and without a core hole, corrected on a surface for the hole's periodic images. Each functional takes the same structure, which r²SCAN+rVV10 in our DFT code relaxed, mostly from a learned potential's proposal. Each element's binding energies are tied to one measured line, so the functionals' agreement on their size shows little, and it's their changes between members that test them. The runs have a frozen core, and on our test molecules r²SCAN's 2p shifts of Al, Si, P and S were on average 6 to 7% larger than all-electron PySCF's, by up to 0.6 eV, and some metals' were off by as large a share or more. A small shift whose initial- and final-state parts nearly cancel can be off by a larger one. A member with unlike atoms of an element gives the sort that its note names. Unless the quantity names an element, that atom can be of another element from one member to the next, as the one that binds comes first. Outside metals each face has its own zero, its vacuum level, so a change of binding energy between faces includes that of their potentials, and spectra wouldn't show it as it stands. Members can differ in their site and coverage, and their own records have the known errors."], "members": [{"member": "bare CoSi₂(111), ending in a Si–Co–Si trilayer", "note": "2p3/2 of surface Co bonded to 7 Si, and to Ta of the species; its own record has a doubt; its sort is unchecked against measurements", "r²SCAN": 0.39, "RPBE": 0.35, "PBEsol": 0.34}, {"member": "bare NiSi(010), in the setting Pnma, whose b is the shortest axis", "note": "2p3/2 of surface Ni bonded to 5 Si, and to F of the species; its own record has a doubt; its sort is unchecked against measurements", "r²SCAN": -1.02, "RPBE": -0.99, "PBEsol": -0.97}, {"member": "bare NiAl(110)", "note": "2p3/2 of surface Ni bonded to 6 Al and 4 Ni, and to Ta of the species; its sort is unchecked against measurements", "r²SCAN": 0.51, "RPBE": 0.45, "PBEsol": 0.43}, {"member": "bare RuAl(110)", "note": "3d5/2 of surface Ru bonded to 6 Al and 4 Ru, and to F and Ta of the species; its sort is unchecked against measurements", "r²SCAN": 0.19, "RPBE": 0.16, "PBEsol": 0.18}], "agreement": {"margin": 0.1, "all methods": {"on_each_member's_sign": {"agree": 4, "disagree": 0}, "on_each_pair's_order": {"agree": 5, "disagree": 0, "too_close_to_tell": 1}}, "RPBE against r²SCAN": {"on_each_member's_sign": {"agree": 4, "disagree": 0}, "on_each_pair's_order": {"agree": 5, "disagree": 0, "too_close_to_tell": 1}, "mean_difference": -0.025, "mean_absolute_difference_as_percent_of_the_mean_size": 7.6, "mean_absolute_difference_in_changes_between_members_as_percent_of_their_mean_size": 5.8}, "PBEsol against r²SCAN": {"on_each_member's_sign": {"agree": 4, "disagree": 0}, "on_each_pair's_order": {"agree": 5, "disagree": 0, "too_close_to_tell": 1}, "mean_difference": -0.0225, "mean_absolute_difference_as_percent_of_the_mean_size": 9.0, "mean_absolute_difference_in_changes_between_members_as_percent_of_their_mean_size": 9.0}}}]}